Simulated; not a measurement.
{"formula": "Ta4BTe5", "space_group": "C2/m", "property": "plasma frequency and Fermi velocity", "method": {"name": "r²SCAN", "program": "The DFT code and BoltzTraP2 26.3.1", "known_error": "In our tests on 28 metals, its plasma frequencies missed the measured ones by 13% in the median and were mostly too high, most of all in the magnets Fe and FeSn, at 1.7 and 2.6 times the measured."}, "notes": ["BoltzTraP2 interpolated the bands from 5880 irreducible k-points. The sums over the Fermi surface are at 300 K, without spin–orbit coupling. The plasma frequency is Drude's, unscreened. All electrons are taken to have one mean free path λ, which isn't calculated. Correlations that make electrons heavier are left out."], "values": {"plasma_frequency_eV": 2.38, "rms_fermi_velocity_1e5_m_per_s": 4.32, "resistivity_times_mean_free_path_1e-16_ohm_m2": 40.1, "lowest_plasma_frequency_eV": 1.19, "highest_plasma_frequency_eV": 3.75, "resistivity_times_mean_free_path_along_best_axis_1e-16_ohm_m2": 17.8, "resistivity_times_mean_free_path_along_worst_axis_1e-16_ohm_m2": 118}, "structure": {"cell": {"a": 17.047, "b": 3.593, "c": 7.75, "beta": 103.13}, "sites": [["Ta", "4i", 0.1309, 0, 0.0671], ["Ta", "4i", 0.497, 0, 0.1879], ["B", "2a", 0, 0, 0], ["Te", "2c", 0, 0, 0.5], ["Te", "4i", 0.3285, 0, 0.1723], ["Te", "4i", 0.3396, 0, 0.6553]], "relaxed_in": "r²SCAN", "starting_structure": "a calculated one from the Alexandria database"}, "ground_state": {"method": "r²SCAN", "program": "dft", "energy_above_hull_meV_per_atom": 41, "magnetic_order": "none"}, "notes_on_the_results": {"notes": ["The plasma frequency is 3.75 eV along b, 1.27 normal to the bc plane and 1.19 along c, with a root mean square of 2.38. On their own k-mesh, these sums have 0.27 states per eV and atom at the Fermi level.", "The resistivity times λ is 17.8 × 10⁻¹⁶ Ω m² along b, 100 at 14° from the normal to the bc plane and 118 at 14° from c, with a harmonic mean of 40.1."]}, "run_times": {"this_property": ["r²SCAN single point with band energies, 13 runs (10 atoms, 225 k-points): from 14 s (bands at 112 k-points) to 48 s (bands at 1,470 k-points) on 16 vCPUs (AMD EPYC), summing to 6.4 min.", "BoltzTraP2, band interpolation and Boltzmann transport, 4 runs (10 atoms, 5 bands): from 3 s (112 irreducible k-points) to 22 s (2,018 irreducible k-points) on 4 vCPUs (AMD EPYC), summing to 33 s.", "BoltzTraP2, band interpolation and Boltzmann transport (10 atoms, 5 bands, 5,880 irreducible k-points): 1.7 min on 32 vCPUs (AMD EPYC).", "Together these used 2.6 vCPU-hours."]}}